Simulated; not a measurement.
{"formula": "Cs2KUTe4", "space_group": "P2/m", "property": "Bader charges", "method": {"name": "r²SCAN+rVV10, with Bader's analysis of the density", "program": "our DFT code", "known_error": "In our tests on over 100 crystals, our DFT code's and VASP's mean charges of an element differed by 0.01 e in the median, and by about 0.3 e at most, in perchlorates, where our DFT code's match a calculation with all the electrons."}, "notes": ["Sites are numbered by element in the order of the structure's list, and are given only where an element's atoms differ by 0.05 e or more.", "A Bader charge is not an oxidation state: in a salt it's usually smaller, and in an alloy it also counts how the atoms share the space.", "Our own script averages the atoms' charges, and gives any maximum of the density on a bond between two like atoms of a non-metal or metalloid to those atoms.", "The values leave out spin–orbit coupling.", "The remaining notes are on the crystal's structure and ground state.", "A partly filled 5f shell has several states in r²SCAN, and a calculation can end in one that is up to 0.1 eV per atom above the lowest, with another gap and another ranking of the magnetic orders.", "The ground state's moments on uranium are the spins alone, without the orbital moments that spin–orbit coupling brings. The real moments on uranium, and their order, may be quite different, or they may vanish.", "r²SCAN+rVV10 can choose the wrong magnetic order, or give one to a crystal that really has none."], "caution": "The crystal's structure or ground state is in some doubt; see the notes after the results.", "values": {"mean_charges_e": {"Cs": 0.76, "K": 0.78, "U": 1.79, "Te": -1.02}, "charges_of_unlike_sites_e": {"Cs1": 0.8, "Cs2": 0.73}, "mean_basin_volumes_Å3": {"Cs": 42.3, "K": 21.8, "U": 22.8, "Te": 53.0}}, "structure": {"cell": {"a": 8.446, "b": 4.671, "c": 9.088, "beta": 106.57}, "sites": [["Cs", "1a", 0, 0, 0], ["Cs", "1e", 0.5, 0.5, 0], ["K", "1f", 0, 0.5, 0.5], ["U", "1g", 0.5, 0, 0.5], ["Te", "2m", 0.2789, 0, 0.6959], ["Te", "2n", 0.3013, 0.5, 0.3129]], "relaxed_in": "r²SCAN+rVV10", "starting_structure": "a calculated one from the Alexandria database"}, "ground_state": {"method": "r²SCAN+rVV10", "program": "our DFT code", "energy_above_hull_meV_per_atom": 68, "magnetic_order": "antiferromagnetic"}, "notes_on_the_results": {"notes": ["The remaining notes are on the crystal's structure and ground state.", "In r²SCAN+rVV10, a gap as narrow as this crystal's is often half the real one, or less."]}, "run_times": {"this_property": ["Our DFT code, r²SCAN+rVV10 single point with Bader charges (16 atoms, 150 k-points, spin-polarised): 3.0 min on 16 vCPUs (Intel Xeon)."]}}